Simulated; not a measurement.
{"subject": "A step of wet etching: the Si–N bond of Si(NHSiH₃)(NH₂)₂–NHSiH₃, attacked in water by HF₂⁻ with NH₄⁺, with 3 further water molecules", "context": "The cluster is a free molecule that stands for one site of silicon nitride, with no lattice to hold it. The etchant is met in buffered HF. Clusters and etchants are crossed systematically, so this needn't be a workable etch, and one step's rate isn't a film's etch rate.", "cluster_smiles": "N[Si:1](N)(N[SiH3])[NH:2][SiH3]", "etchant_smiles": "[F-:3].F.[NH4+]", "numbered_atoms": "1 is the centre, 2 leaves it, and 3 or an atom like it attacks. Protons on N, O, S and halogens are free to move, so the names are of the starting forms.", "total_charge": 0, "method": {"search": "A learned potential (OrbMol-v2), with a correction for the solvent that we fitted to DFT, searched at random for the complexes, intermediates and saddles, with protons passing directly or by way of the other molecules. It kept only paths on which the named etchant breaks the named bond, though a water may bind the centre too, and which leave the cluster's other bonds whole. So an attack by another of the molecules, on another bond or on a capping group may be faster. Most of that search ran on a quicker network that we taught to copy the potential, which then refined the lowest. All structures are closed shells, so no path by way of radicals, or of the solid's own electrons and holes, was searched.", "structures_and_vibrations": "B3LYP-D4 in PySCF, in a C-PCM continuum of water with SMD's radii (but at least 2 Å for metals), then converged the lowest candidates, followed each saddle downhill to both its ends by relaxations in short steps, and gave the vibrations, by differences of its forces. Its basis is def2-SVP on H to F, and def2-TZVP on heavier atoms without the main groups' f functions, with diffuse functions on N, chalcogens and halogens. Every structure, vibration and energy here is from DFT or beyond. ", "energies": "Final energies are single points by PySCF, in the def2-TZVPD basis with density fitting, in SMD's continuum of water at 25 °C, with SMD18's radii for Br and I and at least 2 Å for each metal. Elements past Kr have def2's scalar-relativistic core potentials, and there is no other relativity, no spin–orbit coupling and no counterpoise correction. The second continuum is C-PCM, with 1.2 times the van der Waals radii (1.32 Å for H, and at least 2.4 Å for metals) and no surface tensions. The values in a vacuum are on the same structures. There most ions with two or more negative charges don't bind their last electrons, which only the basis holds in. CCSD(T) is a composite estimate of its basis limit in a vacuum, with ωB97M-V's solvation energy added: Hartree–Fock in quadruple zeta, MP2's correlation extrapolated from triple and quadruple zeta (both by PySCF), and Psi4's DLPNO-CCSD(T) less its local MP2 in triple zeta, with its normal cut-offs, but for a tight one on pairs and looser ones on triples. The bases are jun-cc-pV(n+d)Z for H, B to F and Al to Cl, cc-pwCVnZ for the d block, and aug-cc-pwCVnZ less its highest diffuse shell for the heavier p block, with core potentials from Cu on. The d block's outer cores and the heavier p block's d shells are correlated, and other cores are frozen. On 14 small reactions of ours, the local approximation was 0.014 eV (0.6% of their mean size) from canonical CCSD(T) on average, and at most 0.04 eV (3%), and bound every complex a little too weakly.", "charges_and_bond_orders": "Charges, Wiberg's bond orders (both in intrinsic atomic orbitals) and frontier levels are ωB97M-V's in SMD. Atoms are numbered by their lines in that point's own structure, and angles are in degrees.", "free_energies": "A free energy adds to each method's energy the zero-point and thermal terms of a rigid rotor and harmonic oscillator, with Grimme's free-rotor entropy for soft modes, at 1 mol/L. Each state is the lowest arrangement that was found for it, with no symmetry number or entropy of conformers, so values are for one bond. Changes of conformer and of hydrogen bonds, the moves of protons away from an intermediate's centre or within the reactants' and products' complexes, and a metal's uptake of water are all taken to be fast.", "barriers_and_rates": "The barrier is the largest rise in free energy along the path, from the separate reactants, their complex, or any intermediate that is reached before that rise's top. B3LYP-D4, with estimated thermal terms, judges which minima off the path are so reached. But where such a minimum seemed deep enough to raise the barrier, and its way in lay within about 30 kJ/mol of that top, ωB97M-V at 25 °C settles it for all methods. Every method's barrier is along the path that is lowest by ωB97M-V, which needn't be its own lowest. Rates are Eyring's, with no tunnelling or recrossing. The continuum is that of pure water at 25 °C at every temperature, which is a rough stand-in for a hot or concentrated bath, and its own entropy is counted in the energy. Bringing molecules together costs a gas's entropy here, so a barrier from the separate reactants probably grows too fast with temperature, by roughly 15 kJ/mol in 100 K, and these rates give no reliable activation energy."}, "known_errors": "These calculations missed their check against measurements, in every method. On 31 measured rates of molecules in water, ωB97M-V's barriers are 13 kJ/mol (17%) off on average, which is over a hundredfold in rate. It orders 49 of 53 clearly different pairs of molecules' rates rightly, but its differences are about as far off as the measured ones are large. Against 19 etch rates of Si, Ge and their compounds, each taken as one site's barrier, it's 27 kJ/mol (30%) off, and orders only 16 of 21 clear pairs rightly, so it doesn't predict selectivities. Its 22 activation energies are 30 kJ/mol (51%) too low on average. No molecule tested an oxidation, fluoride's attack on Si, or any bond of Si or Ge but Si–O, and nothing tested HfO₂, ZrO₂, a low-k film or any III–V compound but AlN. For Si–N bonds, ωB97M-V's barriers are 38 kJ/mol (40%) too low on average against six etch rates of silicon nitride, and they wrongly make it faster than silica in dilute HF. In our own tests, three new searches in place of the one, with an earlier and less thorough way of following them up, moved 102 barriers by 4 kJ/mol (6%) on average, 13 of them by over 10, and by at most 26. Converging and vibrating the structures again in a triple-zeta basis on every atom moved 21 smaller cases' barriers by 1.2 kJ/mol (1.4%) on average, and by at most 4. The forces leave out the grid's response. Adding it, on a finer grid, moved 34 structures' free energies by 0.3 kJ/mol on average (0.4% of a typical barrier), and by at most 3.", "separate_reactants": {"about": "The zero of every level is the cluster alone at 1 mol/L, and the etchant together with its waters at 1 mol/L, each in the continuum. That leaves out the coming together of HF₂⁻ and NH₄⁺ from a dilute bath, whose free energy is +11 kJ/mol by ωB97M-V at 1 mol/L, from three waters round each.", "cluster": {"centre": "Si2", "centre's_charge": 1.74, "centre's_neighbours": [{"atoms": "Si2–N6", "group": "NH(Si), which leaves", "length_ang": 1.727, "bond_order": 0.76, "charge": -1.2, "hydrogen_bonds_accepted": 0}, {"atoms": "Si2–N1", "group": "NH₂", "length_ang": 1.717, "bond_order": 0.82, "charge": -1.05, "hydrogen_bonds_accepted": 0, "angle_from_the_leaving_atom": 105}, {"atoms": "Si2–N3", "group": "NH₂", "length_ang": 1.723, "bond_order": 0.78, "charge": -1.05, "hydrogen_bonds_accepted": 0, "angle_from_the_leaving_atom": 103}, {"atoms": "Si2–N4", "group": "NH(Si)", "length_ang": 1.727, "bond_order": 0.76, "charge": -1.2, "hydrogen_bonds_accepted": 0, "angle_from_the_leaving_atom": 118}], "highest_filled_eV": -9.36, "lowest_empty_eV": 0.837}, "etchant_with_its_waters": {"molecules": "HF₂⁻ + NH₄⁺ + 3 H₂O", "highest_filled_eV": -11.541}}, "mechanism": "associative: the centre takes a new group, and the bond breaks afterwards", "lowest_path_found": [{"point": "the reactants' complex", "molecules": "Si₃H₁₃N₄⁺ + 2 F⁻ + NH₄⁺ + 3 H₂O", "free_energy_at_25_C_kJ_per_mol": {"ωB97M-V": 16.4, "PBE0-D3(BJ)": 4.2, "r²SCAN-D4": 6.0, "LC-ωPBE-D3(BJ)": 7.8, "ωB97M-V in C-PCM": 25.7}, "energy_without_thermal_terms_by_ωB97M-V_kJ_per_mol": -54.2, "centre": "Si2", "centre's_charge": 1.77, "centre's_neighbours": [{"atoms": "Si2–N6", "group": "NH(Si), which leaves", "length_ang": 1.701, "bond_order": 0.81, "charge": -1.2, "hydrogen_bonds_accepted": 0}, {"atoms": "Si2–N1", "group": "NH₂", "length_ang": 1.715, "bond_order": 0.81, "charge": -1.02, "hydrogen_bonds_accepted": 1, "angle_from_the_leaving_atom": 113}, {"atoms": "Si2–N3", "group": "NH₃", "length_ang": 1.817, "bond_order": 0.59, "charge": -0.83, "hydrogen_bonds_accepted": 0, "angle_from_the_leaving_atom": 108}, {"atoms": "Si2–N4", "group": "NH(Si)", "length_ang": 1.697, "bond_order": 0.83, "charge": -1.19, "hydrogen_bonds_accepted": 0, "angle_from_the_leaving_atom": 111}]}, {"point": "saddle 1", "what": "Between the two ends of its descents, Si2–F9 forms.", "unstable_mode_per_cm": "94i", "that_mode_mostly_changes": ["Si2–F9"], "free_energy_at_25_C_kJ_per_mol": {"ωB97M-V": 17.1, "PBE0-D3(BJ)": 23.4, "r²SCAN-D4": 14.3, "LC-ωPBE-D3(BJ)": 15.9, "ωB97M-V in C-PCM": 38.3}, "energy_without_thermal_terms_by_ωB97M-V_kJ_per_mol": -58.0, "centre": "Si2", "centre's_charge": 1.75, "centre's_neighbours": [{"atoms": "Si2–N6", "group": "NH(Si), which leaves", "length_ang": 1.709, "bond_order": 0.81, "charge": -1.18, "hydrogen_bonds_accepted": 0}, {"atoms": "Si2–N1", "group": "NH₂", "length_ang": 1.745, "bond_order": 0.77, "charge": -1.02, "hydrogen_bonds_accepted": 1, "angle_from_the_leaving_atom": 109}, {"atoms": "Si2–N3", "group": "NH₃", "length_ang": 1.85, "bond_order": 0.54, "charge": -0.78, "hydrogen_bonds_accepted": 0, "angle_from_the_leaving_atom": 108}, {"atoms": "Si2–N4", "group": "NH(Si)", "length_ang": 1.707, "bond_order": 0.82, "charge": -1.17, "hydrogen_bonds_accepted": 0, "angle_from_the_leaving_atom": 122}, {"atoms": "Si2–F9", "group": "F", "length_ang": 2.344, "bond_order": 0.14, "charge": -0.66, "hydrogen_bonds_accepted": 2, "angle_from_the_leaving_atom": 79}]}, {"point": "intermediate 1", "what": "an adduct", "molecules": "Si₃H₁₃N₄F + F⁻ + NH₄⁺ + 3 H₂O", "free_energy_at_25_C_kJ_per_mol": {"ωB97M-V": -44.6, "PBE0-D3(BJ)": -40.0, "r²SCAN-D4": -50.3, "LC-ωPBE-D3(BJ)": -45.3, "ωB97M-V in C-PCM": -28.9}, "energy_without_thermal_terms_by_ωB97M-V_kJ_per_mol": -112.8, "centre": "Si2", "centre's_charge": 1.75, "centre's_neighbours": [{"atoms": "Si2–N6", "group": "NH(Si), which leaves", "length_ang": 1.741, "bond_order": 0.75, "charge": -1.18, "hydrogen_bonds_accepted": 0}, {"atoms": "Si2–N1", "group": "NH₃", "length_ang": 1.997, "bond_order": 0.43, "charge": -0.77, "hydrogen_bonds_accepted": 0, "angle_from_the_leaving_atom": 90}, {"atoms": "Si2–N3", "group": "NH₂", "length_ang": 1.76, "bond_order": 0.72, "charge": -1.01, "hydrogen_bonds_accepted": 1, "angle_from_the_leaving_atom": 122}, {"atoms": "Si2–N4", "group": "NH(Si)", "length_ang": 1.739, "bond_order": 0.74, "charge": -1.19, "hydrogen_bonds_accepted": 0, "angle_from_the_leaving_atom": 121}, {"atoms": "Si2–F8", "group": "F", "length_ang": 1.738, "bond_order": 0.45, "charge": -0.63, "hydrogen_bonds_accepted": 0, "angle_from_the_leaving_atom": 90}], "imaginary_modes_counted_as_real_per_cm": ["68i"]}, {"point": "saddle 2", "what": "Between the two ends of its descents, H29 moves from N10 to N3.", "unstable_mode_per_cm": "1094i", "that_mode_mostly_changes": ["N10–H29", "N3–H29"], "free_energy_at_25_C_kJ_per_mol": {"ωB97M-V": -24.6, "PBE0-D3(BJ)": -29.0, "r²SCAN-D4": -39.0, "LC-ωPBE-D3(BJ)": -27.0, "ωB97M-V in C-PCM": -18.6}, "energy_without_thermal_terms_by_ωB97M-V_kJ_per_mol": -92.3, "centre": "Si2", "centre's_charge": 1.77, "centre's_neighbours": [{"atoms": "Si2–N6", "group": "NH(Si), which leaves", "length_ang": 1.732, "bond_order": 0.78, "charge": -1.17, "hydrogen_bonds_accepted": 0}, {"atoms": "Si2–N1", "group": "NH₃", "length_ang": 1.978, "bond_order": 0.45, "charge": -0.78, "hydrogen_bonds_accepted": 0, "angle_from_the_leaving_atom": 91}, {"atoms": "Si2–N3", "group": "NH₃", "length_ang": 1.804, "bond_order": 0.62, "charge": -0.9, "hydrogen_bonds_accepted": 0, "angle_from_the_leaving_atom": 119}, {"atoms": "Si2–N4", "group": "NH(Si)", "length_ang": 1.729, "bond_order": 0.78, "charge": -1.18, "hydrogen_bonds_accepted": 0, "angle_from_the_leaving_atom": 125}, {"atoms": "Si2–F8", "group": "F", "length_ang": 1.736, "bond_order": 0.45, "charge": -0.63, "hydrogen_bonds_accepted": 0, "angle_from_the_leaving_atom": 90}], "other_changing_bonds": [{"atoms": "N3–H29", "length_ang": 1.289, "bond_order": 0.44}, {"atoms": "N10–H29", "length_ang": 1.317, "bond_order": 0.42}]}, {"point": "intermediate 2", "what": "an adduct", "molecules": "Si₃H₁₄N₄F⁺ + F⁻ + NH₃ + 3 H₂O", "free_energy_at_25_C_kJ_per_mol": {"ωB97M-V": -29.3, "PBE0-D3(BJ)": -30.0, "r²SCAN-D4": -36.8, "LC-ωPBE-D3(BJ)": -30.8, "ωB97M-V in C-PCM": -21.4}, "energy_without_thermal_terms_by_ωB97M-V_kJ_per_mol": -108.9, "centre": "Si2", "centre's_charge": 1.78, "centre's_neighbours": [{"atoms": "Si2–N6", "group": "NH(Si), which leaves", "length_ang": 1.721, "bond_order": 0.8, "charge": -1.17, "hydrogen_bonds_accepted": 0}, {"atoms": "Si2–N1", "group": "NH₃", "length_ang": 1.956, "bond_order": 0.47, "charge": -0.78, "hydrogen_bonds_accepted": 0, "angle_from_the_leaving_atom": 91}, {"atoms": "Si2–N3", "group": "NH₃", "length_ang": 1.855, "bond_order": 0.54, "charge": -0.8, "hydrogen_bonds_accepted": 0, "angle_from_the_leaving_atom": 116}, {"atoms": "Si2–N4", "group": "NH(Si)", "length_ang": 1.722, "bond_order": 0.8, "charge": -1.17, "hydrogen_bonds_accepted": 0, "angle_from_the_leaving_atom": 129}, {"atoms": "Si2–F8", "group": "F", "length_ang": 1.725, "bond_order": 0.46, "charge": -0.62, "hydrogen_bonds_accepted": 0, "angle_from_the_leaving_atom": 91}]}, {"point": "saddle 3", "what": "Between the two ends of its descents, Si2–F8 forms.", "unstable_mode_per_cm": "79i", "that_mode_mostly_changes": ["Si2–F8"], "free_energy_at_25_C_kJ_per_mol": {"ωB97M-V": -3.8, "PBE0-D3(BJ)": 7.8, "r²SCAN-D4": -4.3, "LC-ωPBE-D3(BJ)": -2.0, "ωB97M-V in C-PCM": 14.2}, "energy_without_thermal_terms_by_ωB97M-V_kJ_per_mol": -69.2, "centre": "Si2", "centre's_charge": 1.77, "centre's_neighbours": [{"atoms": "Si2–N6", "group": "NH(Si), which leaves", "length_ang": 1.735, "bond_order": 0.73, "charge": -1.2, "hydrogen_bonds_accepted": 0}, {"atoms": "Si2–N1", "group": "NH₃", "length_ang": 1.913, "bond_order": 0.52, "charge": -0.75, "hydrogen_bonds_accepted": 0, "angle_from_the_leaving_atom": 97}, {"atoms": "Si2–N3", "group": "NH₃", "length_ang": 1.944, "bond_order": 0.47, "charge": -0.75, "hydrogen_bonds_accepted": 0, "angle_from_the_leaving_atom": 99}, {"atoms": "Si2–N4", "group": "NH(Si)", "length_ang": 1.746, "bond_order": 0.75, "charge": -1.16, "hydrogen_bonds_accepted": 0, "angle_from_the_leaving_atom": 104}, {"atoms": "Si2–F8", "group": "F", "length_ang": 2.558, "bond_order": 0.11, "charge": -0.65, "hydrogen_bonds_accepted": 3, "angle_from_the_leaving_atom": 167}, {"atoms": "Si2–F9", "group": "F", "length_ang": 1.697, "bond_order": 0.51, "charge": -0.61, "hydrogen_bonds_accepted": 0, "angle_from_the_leaving_atom": 105}]}, {"point": "intermediate 3", "what": "an adduct", "molecules": "Si₃H₁₄N₄F₂ + NH₃ + 3 H₂O", "free_energy_at_25_C_kJ_per_mol": {"ωB97M-V": -51.9, "PBE0-D3(BJ)": -41.7, "r²SCAN-D4": -54.8, "LC-ωPBE-D3(BJ)": -48.7, "ωB97M-V in C-PCM": -43.0}, "energy_without_thermal_terms_by_ωB97M-V_kJ_per_mol": -129.5, "centre": "Si2", "centre's_charge": 1.79, "centre's_neighbours": [{"atoms": "Si2–N6", "group": "NH(Si), which leaves", "length_ang": 1.821, "bond_order": 0.62, "charge": -1.16, "hydrogen_bonds_accepted": 1}, {"atoms": "Si2–N1", "group": "NH₃", "length_ang": 1.969, "bond_order": 0.44, "charge": -0.75, "hydrogen_bonds_accepted": 0, "angle_from_the_leaving_atom": 93}, {"atoms": "Si2–N3", "group": "NH₃", "length_ang": 1.976, "bond_order": 0.43, "charge": -0.74, "hydrogen_bonds_accepted": 0, "angle_from_the_leaving_atom": 92}, {"atoms": "Si2–N4", "group": "NH(Si)", "length_ang": 1.787, "bond_order": 0.65, "charge": -1.19, "hydrogen_bonds_accepted": 0, "angle_from_the_leaving_atom": 94}, {"atoms": "Si2–F8", "group": "F", "length_ang": 1.733, "bond_order": 0.47, "charge": -0.64, "hydrogen_bonds_accepted": 0, "angle_from_the_leaving_atom": 177}, {"atoms": "Si2–F9", "group": "F", "length_ang": 1.738, "bond_order": 0.47, "charge": -0.64, "hydrogen_bonds_accepted": 0, "angle_from_the_leaving_atom": 90}], "imaginary_modes_counted_as_real_per_cm": ["8i"]}, {"point": "saddle 4", "what": "Between the two ends of its descents, H27 moves from O12 to N6.", "unstable_mode_per_cm": "701i", "that_mode_mostly_changes": ["O12–H27", "N6–H27"], "free_energy_at_25_C_kJ_per_mol": {"ωB97M-V": -21.5, "PBE0-D3(BJ)": -19.5, "r²SCAN-D4": -35.1, "LC-ωPBE-D3(BJ)": -23.8, "ωB97M-V in C-PCM": -11.0}, "energy_without_thermal_terms_by_ωB97M-V_kJ_per_mol": -96.7, "note": "By ωB97M-V, with the thermal terms, it lies under a neighbouring minimum, and so is no barrier from that side.", "centre": "Si2", "centre's_charge": 1.8, "centre's_neighbours": [{"atoms": "Si2–N6", "group": "NH₂(Si), which leaves", "length_ang": 1.891, "bond_order": 0.53, "charge": -1.03, "hydrogen_bonds_accepted": 0}, {"atoms": "Si2–N1", "group": "NH₃", "length_ang": 1.945, "bond_order": 0.46, "charge": -0.76, "hydrogen_bonds_accepted": 0, "angle_from_the_leaving_atom": 91}, {"atoms": "Si2–N3", "group": "NH₃", "length_ang": 1.966, "bond_order": 0.44, "charge": -0.74, "hydrogen_bonds_accepted": 0, "angle_from_the_leaving_atom": 91}, {"atoms": "Si2–N4", "group": "NH(Si)", "length_ang": 1.78, "bond_order": 0.66, "charge": -1.19, "hydrogen_bonds_accepted": 0, "angle_from_the_leaving_atom": 93}, {"atoms": "Si2–F8", "group": "F", "length_ang": 1.712, "bond_order": 0.49, "charge": -0.63, "hydrogen_bonds_accepted": 0, "angle_from_the_leaving_atom": 177}, {"atoms": "Si2–F9", "group": "F", "length_ang": 1.727, "bond_order": 0.48, "charge": -0.64, "hydrogen_bonds_accepted": 0, "angle_from_the_leaving_atom": 89}], "other_changing_bonds": [{"atoms": "N6–H27", "length_ang": 1.204, "bond_order": 0.52}, {"atoms": "O12–H27", "length_ang": 1.331, "bond_order": 0.33}], "other_imaginary_modes_counted_as_real_per_cm": ["20i"]}, {"point": "intermediate 4", "what": "an adduct", "molecules": "Si₃H₁₅N₄F₂⁺ + NH₃ + OH⁻ + 2 H₂O", "free_energy_at_25_C_kJ_per_mol": {"ωB97M-V": -15.7, "PBE0-D3(BJ)": -12.2, "r²SCAN-D4": -25.9, "LC-ωPBE-D3(BJ)": -17.4, "ωB97M-V in C-PCM": -2.7}, "energy_without_thermal_terms_by_ωB97M-V_kJ_per_mol": -98.6, "centre": "Si2", "centre's_charge": 1.8, "centre's_neighbours": [{"atoms": "Si2–N6", "group": "NH₂(Si), which leaves", "length_ang": 1.925, "bond_order": 0.49, "charge": -0.98, "hydrogen_bonds_accepted": 0}, {"atoms": "Si2–N1", "group": "NH₃", "length_ang": 1.931, "bond_order": 0.48, "charge": -0.77, "hydrogen_bonds_accepted": 0, "angle_from_the_leaving_atom": 90}, {"atoms": "Si2–N3", "group": "NH₃", "length_ang": 1.965, "bond_order": 0.45, "charge": -0.74, "hydrogen_bonds_accepted": 0, "angle_from_the_leaving_atom": 90}, {"atoms": "Si2–N4", "group": "NH(Si)", "length_ang": 1.778, "bond_order": 0.66, "charge": -1.2, "hydrogen_bonds_accepted": 0, "angle_from_the_leaving_atom": 92}, {"atoms": "Si2–F8", "group": "F", "length_ang": 1.703, "bond_order": 0.5, "charge": -0.63, "hydrogen_bonds_accepted": 0, "angle_from_the_leaving_atom": 177}, {"atoms": "Si2–F9", "group": "F", "length_ang": 1.722, "bond_order": 0.48, "charge": -0.63, "hydrogen_bonds_accepted": 0, "angle_from_the_leaving_atom": 88}]}, {"point": "saddle 5", "what": "Between the two ends of its descents, H26 moves from N1 to O12.", "unstable_mode_per_cm": "1012i", "that_mode_mostly_changes": ["N1–H26", "O12–H26"], "free_energy_at_25_C_kJ_per_mol": {"ωB97M-V": -9.3, "PBE0-D3(BJ)": -7.0, "r²SCAN-D4": -21.8, "LC-ωPBE-D3(BJ)": -10.8, "ωB97M-V in C-PCM": 0.4}, "energy_without_thermal_terms_by_ωB97M-V_kJ_per_mol": -81.7, "centre": "Si2", "centre's_charge": 1.79, "centre's_neighbours": [{"atoms": "Si2–N6", "group": "NH₂(Si), which leaves", "length_ang": 1.971, "bond_order": 0.45, "charge": -0.95, "hydrogen_bonds_accepted": 0}, {"atoms": "Si2–N1", "group": "NH₂", "length_ang": 1.856, "bond_order": 0.58, "charge": -0.89, "hydrogen_bonds_accepted": 1, "angle_from_the_leaving_atom": 90}, {"atoms": "Si2–N3", "group": "NH₃", "length_ang": 1.998, "bond_order": 0.42, "charge": -0.74, "hydrogen_bonds_accepted": 0, "angle_from_the_leaving_atom": 87}, {"atoms": "Si2–N4", "group": "NH(Si)", "length_ang": 1.787, "bond_order": 0.65, "charge": -1.19, "hydrogen_bonds_accepted": 0, "angle_from_the_leaving_atom": 91}, {"atoms": "Si2–F8", "group": "F", "length_ang": 1.71, "bond_order": 0.49, "charge": -0.63, "hydrogen_bonds_accepted": 0, "angle_from_the_leaving_atom": 173}, {"atoms": "Si2–F9", "group": "F", "length_ang": 1.73, "bond_order": 0.47, "charge": -0.64, "hydrogen_bonds_accepted": 0, "angle_from_the_leaving_atom": 87}], "other_changing_bonds": [{"atoms": "N1–H26", "length_ang": 1.32, "bond_order": 0.42}, {"atoms": "O12–H26", "length_ang": 1.198, "bond_order": 0.45}]}, {"point": "intermediate 5", "what": "an adduct", "molecules": "Si₃H₁₄N₄F₂ + NH₃ + 3 H₂O", "free_energy_at_25_C_kJ_per_mol": {"ωB97M-V": -12.3, "PBE0-D3(BJ)": -3.9, "r²SCAN-D4": -16.1, "LC-ωPBE-D3(BJ)": -9.2, "ωB97M-V in C-PCM": -3.4}, "energy_without_thermal_terms_by_ωB97M-V_kJ_per_mol": -92.4, "centre": "Si2", "centre's_charge": 1.79, "centre's_neighbours": [{"atoms": "Si2–N6", "group": "NH₂(Si), which leaves", "length_ang": 1.991, "bond_order": 0.43, "charge": -0.94, "hydrogen_bonds_accepted": 0}, {"atoms": "Si2–N1", "group": "NH₂", "length_ang": 1.82, "bond_order": 0.64, "charge": -0.98, "hydrogen_bonds_accepted": 1, "angle_from_the_leaving_atom": 91}, {"atoms": "Si2–N3", "group": "NH₃", "length_ang": 2.021, "bond_order": 0.41, "charge": -0.74, "hydrogen_bonds_accepted": 0, "angle_from_the_leaving_atom": 86}, {"atoms": "Si2–N4", "group": "NH(Si)", "length_ang": 1.792, "bond_order": 0.64, "charge": -1.19, "hydrogen_bonds_accepted": 0, "angle_from_the_leaving_atom": 91}, {"atoms": "Si2–F8", "group": "F", "length_ang": 1.717, "bond_order": 0.49, "charge": -0.64, "hydrogen_bonds_accepted": 0, "angle_from_the_leaving_atom": 171}, {"atoms": "Si2–F9", "group": "F", "length_ang": 1.737, "bond_order": 0.47, "charge": -0.64, "hydrogen_bonds_accepted": 0, "angle_from_the_leaving_atom": 86}]}, {"point": "saddle 6", "what": "Between the two ends of its descents, Si2–N6 breaks.", "unstable_mode_per_cm": "102i", "that_mode_mostly_changes": ["Si2–N6"], "free_energy_at_25_C_kJ_per_mol": {"ωB97M-V": -5.6, "PBE0-D3(BJ)": 4.7, "r²SCAN-D4": -7.5, "LC-ωPBE-D3(BJ)": 2.2, "ωB97M-V in C-PCM": 1.7}, "energy_without_thermal_terms_by_ωB97M-V_kJ_per_mol": -73.5, "centre": "Si2", "centre's_charge": 1.82, "centre's_neighbours": [{"atoms": "Si2–N6", "group": "NH₂(Si), which leaves", "length_ang": 2.458, "bond_order": 0.2, "charge": -0.97, "hydrogen_bonds_accepted": 0}, {"atoms": "Si2–N1", "group": "NH₃", "length_ang": 1.951, "bond_order": 0.47, "charge": -0.75, "hydrogen_bonds_accepted": 0, "angle_from_the_leaving_atom": 76}, {"atoms": "Si2–N3", "group": "NH₂", "length_ang": 1.784, "bond_order": 0.7, "charge": -0.98, "hydrogen_bonds_accepted": 1, "angle_from_the_leaving_atom": 83}, {"atoms": "Si2–N4", "group": "NH(Si)", "length_ang": 1.763, "bond_order": 0.68, "charge": -1.2, "hydrogen_bonds_accepted": 0, "angle_from_the_leaving_atom": 171}, {"atoms": "Si2–F8", "group": "F", "length_ang": 1.699, "bond_order": 0.51, "charge": -0.63, "hydrogen_bonds_accepted": 1, "angle_from_the_leaving_atom": 84}, {"atoms": "Si2–F9", "group": "F", "length_ang": 1.703, "bond_order": 0.49, "charge": -0.62, "hydrogen_bonds_accepted": 0, "angle_from_the_leaving_atom": 84}]}, {"point": "the products' complex", "molecules": "Si₂H₉N₃F₂ + SiH₅N + NH₃ + 3 H₂O", "free_energy_at_25_C_kJ_per_mol": {"ωB97M-V": -54.6, "PBE0-D3(BJ)": -48.7, "r²SCAN-D4": -57.5, "LC-ωPBE-D3(BJ)": -47.8, "ωB97M-V in C-PCM": -51.9}, "energy_without_thermal_terms_by_ωB97M-V_kJ_per_mol": -117.7, "centre": "Si2", "centre's_charge": 1.85, "centre's_neighbours": [{"atoms": "Si2–N6", "group": "NH₂(Si), which leaves", "length_ang": 4.284, "bond_order": 0, "charge": -1.03, "hydrogen_bonds_accepted": 1}, {"atoms": "Si2–N1", "group": "NH₂", "length_ang": 1.744, "bond_order": 0.74, "charge": -1.01, "hydrogen_bonds_accepted": 1}, {"atoms": "Si2–N3", "group": "NH₃", "length_ang": 1.959, "bond_order": 0.45, "charge": -0.78, "hydrogen_bonds_accepted": 0}, {"atoms": "Si2–N4", "group": "NH(Si)", "length_ang": 1.721, "bond_order": 0.78, "charge": -1.19, "hydrogen_bonds_accepted": 0}, {"atoms": "Si2–F8", "group": "F", "length_ang": 1.715, "bond_order": 0.49, "charge": -0.64, "hydrogen_bonds_accepted": 0}, {"atoms": "Si2–F9", "group": "F", "length_ang": 1.656, "bond_order": 0.57, "charge": -0.61, "hydrogen_bonds_accepted": 0}]}], "another_path": {"mechanism": "associative: the centre takes a new group, and the bond breaks afterwards", "points": ["the reactants' complex", "saddle 1", "intermediate 1", {"point": "saddle 7", "what": "Between the two ends of its descents, H29 moves from N10 to N6.", "unstable_mode_per_cm": "969i", "that_mode_mostly_changes": ["N10–H29", "N6–H29"], "free_energy_at_25_C_kJ_per_mol": {"ωB97M-V": -2.6, "PBE0-D3(BJ)": -7.8, "r²SCAN-D4": -16.7, "LC-ωPBE-D3(BJ)": -7.1, "ωB97M-V in C-PCM": 6.0}, "energy_without_thermal_terms_by_ωB97M-V_kJ_per_mol": -75.1, "centre": "Si2", "centre's_charge": 1.76, "centre's_neighbours": [{"atoms": "Si2–N6", "group": "NH₂(Si), which leaves", "length_ang": 1.82, "bond_order": 0.59, "charge": -1.05, "hydrogen_bonds_accepted": 0}, {"atoms": "Si2–N1", "group": "NH₃", "length_ang": 1.97, "bond_order": 0.46, "charge": -0.78, "hydrogen_bonds_accepted": 0, "angle_from_the_leaving_atom": 88}, {"atoms": "Si2–N3", "group": "NH₂", "length_ang": 1.733, "bond_order": 0.8, "charge": -1.01, "hydrogen_bonds_accepted": 1, "angle_from_the_leaving_atom": 115}, {"atoms": "Si2–N4", "group": "NH(Si)", "length_ang": 1.729, "bond_order": 0.78, "charge": -1.17, "hydrogen_bonds_accepted": 0, "angle_from_the_leaving_atom": 116}, {"atoms": "Si2–F8", "group": "F", "length_ang": 1.733, "bond_order": 0.46, "charge": -0.62, "hydrogen_bonds_accepted": 0, "angle_from_the_leaving_atom": 89}], "other_changing_bonds": [{"atoms": "N6–H29", "length_ang": 1.244, "bond_order": 0.48}, {"atoms": "N10–H29", "length_ang": 1.373, "bond_order": 0.37}]}, {"point": "intermediate 6", "what": "an adduct", "molecules": "Si₃H₁₄N₄F⁺ + F⁻ + NH₃ + 3 H₂O", "free_energy_at_25_C_kJ_per_mol": {"ωB97M-V": -5.0, "PBE0-D3(BJ)": -4.9, "r²SCAN-D4": -11.6, "LC-ωPBE-D3(BJ)": -6.5, "ωB97M-V in C-PCM": 3.7}, "energy_without_thermal_terms_by_ωB97M-V_kJ_per_mol": -84.3, "centre": "Si2", "centre's_charge": 1.76, "centre's_neighbours": [{"atoms": "Si2–N6", "group": "NH₂(Si), which leaves", "length_ang": 1.85, "bond_order": 0.55, "charge": -0.99, "hydrogen_bonds_accepted": 0}, {"atoms": "Si2–N1", "group": "NH₃", "length_ang": 1.964, "bond_order": 0.46, "charge": -0.78, "hydrogen_bonds_accepted": 0, "angle_from_the_leaving_atom": 88}, {"atoms": "Si2–N3", "group": "NH₂", "length_ang": 1.727, "bond_order": 0.81, "charge": -1.01, "hydrogen_bonds_accepted": 1, "angle_from_the_leaving_atom": 114}, {"atoms": "Si2–N4", "group": "NH(Si)", "length_ang": 1.724, "bond_order": 0.8, "charge": -1.17, "hydrogen_bonds_accepted": 0, "angle_from_the_leaving_atom": 116}, {"atoms": "Si2–F8", "group": "F", "length_ang": 1.726, "bond_order": 0.46, "charge": -0.62, "hydrogen_bonds_accepted": 0, "angle_from_the_leaving_atom": 89}]}, {"point": "saddle 8", "what": "Between the two ends of its descents, H28 moves from N1 to N10.", "unstable_mode_per_cm": "1081i", "that_mode_mostly_changes": ["N10–H28", "N1–H28"], "free_energy_at_25_C_kJ_per_mol": {"ωB97M-V": 9.5, "PBE0-D3(BJ)": 5.6, "r²SCAN-D4": -3.1, "LC-ωPBE-D3(BJ)": 6.2, "ωB97M-V in C-PCM": 15.4}, "energy_without_thermal_terms_by_ωB97M-V_kJ_per_mol": -57.8, "centre": "Si2", "centre's_charge": 1.76, "centre's_neighbours": [{"atoms": "Si2–N6", "group": "NH₂(Si), which leaves", "length_ang": 2.014, "bond_order": 0.42, "charge": -0.95, "hydrogen_bonds_accepted": 0}, {"atoms": "Si2–N1", "group": "NH₃", "length_ang": 1.811, "bond_order": 0.6, "charge": -0.89, "hydrogen_bonds_accepted": 0, "angle_from_the_leaving_atom": 88}, {"atoms": "Si2–N3", "group": "NH₂", "length_ang": 1.72, "bond_order": 0.83, "charge": -1.03, "hydrogen_bonds_accepted": 0, "angle_from_the_leaving_atom": 89}, {"atoms": "Si2–N4", "group": "NH(Si)", "length_ang": 1.731, "bond_order": 0.77, "charge": -1.18, "hydrogen_bonds_accepted": 0, "angle_from_the_leaving_atom": 90}, {"atoms": "Si2–F8", "group": "F", "length_ang": 1.725, "bond_order": 0.47, "charge": -0.64, "hydrogen_bonds_accepted": 0, "angle_from_the_leaving_atom": 179}], "other_changing_bonds": [{"atoms": "N1–H28", "length_ang": 1.285, "bond_order": 0.45}, {"atoms": "N10–H28", "length_ang": 1.319, "bond_order": 0.42}]}, {"point": "intermediate 7", "what": "an adduct", "molecules": "Si₃H₁₃N₄F + F⁻ + NH₄⁺ + 3 H₂O", "free_energy_at_25_C_kJ_per_mol": {"ωB97M-V": -3.2, "PBE0-D3(BJ)": -0.7, "r²SCAN-D4": -7.6, "LC-ωPBE-D3(BJ)": -3.7, "ωB97M-V in C-PCM": 4.4}, "energy_without_thermal_terms_by_ωB97M-V_kJ_per_mol": -77.2, "centre": "Si2", "centre's_charge": 1.75, "centre's_neighbours": [{"atoms": "Si2–N6", "group": "NH₂(Si), which leaves", "length_ang": 2.033, "bond_order": 0.4, "charge": -0.95, "hydrogen_bonds_accepted": 0}, {"atoms": "Si2–N1", "group": "NH₂", "length_ang": 1.764, "bond_order": 0.71, "charge": -1.01, "hydrogen_bonds_accepted": 1, "angle_from_the_leaving_atom": 89}, {"atoms": "Si2–N3", "group": "NH₂", "length_ang": 1.734, "bond_order": 0.79, "charge": -1.03, "hydrogen_bonds_accepted": 0, "angle_from_the_leaving_atom": 88}, {"atoms": "Si2–N4", "group": "NH(Si)", "length_ang": 1.742, "bond_order": 0.74, "charge": -1.19, "hydrogen_bonds_accepted": 0, "angle_from_the_leaving_atom": 89}, {"atoms": "Si2–F8", "group": "F", "length_ang": 1.732, "bond_order": 0.46, "charge": -0.64, "hydrogen_bonds_accepted": 0, "angle_from_the_leaving_atom": 179}], "imaginary_modes_counted_as_real_per_cm": ["16i"]}, {"point": "saddle 9", "what": "Between the two ends of its descents, Si2–N6 breaks.", "unstable_mode_per_cm": "122i", "that_mode_mostly_changes": ["Si2–N6"], "free_energy_at_25_C_kJ_per_mol": {"ωB97M-V": 5.0, "PBE0-D3(BJ)": 9.7, "r²SCAN-D4": 3.4, "LC-ωPBE-D3(BJ)": 8.2, "ωB97M-V in C-PCM": 12.5}, "energy_without_thermal_terms_by_ωB97M-V_kJ_per_mol": -62.8, "centre": "Si2", "centre's_charge": 1.8, "centre's_neighbours": [{"atoms": "Si2–N6", "group": "NH₂(Si), which leaves", "length_ang": 2.544, "bond_order": 0.17, "charge": -1.0, "hydrogen_bonds_accepted": 0}, {"atoms": "Si2–N1", "group": "NH₂", "length_ang": 1.709, "bond_order": 0.83, "charge": -1.04, "hydrogen_bonds_accepted": 0, "angle_from_the_leaving_atom": 82}, {"atoms": "Si2–N3", "group": "NH₂", "length_ang": 1.737, "bond_order": 0.77, "charge": -1.01, "hydrogen_bonds_accepted": 1, "angle_from_the_leaving_atom": 82}, {"atoms": "Si2–N4", "group": "NH(Si)", "length_ang": 1.723, "bond_order": 0.75, "charge": -1.2, "hydrogen_bonds_accepted": 0, "angle_from_the_leaving_atom": 83}, {"atoms": "Si2–F8", "group": "F", "length_ang": 1.671, "bond_order": 0.54, "charge": -0.63, "hydrogen_bonds_accepted": 0, "angle_from_the_leaving_atom": 176}]}, "the products' complex"]}, "net_reaction": {"about": "That bond's reaction with the neutral reagent, between separate molecules in the continuum with no explicit water, each at 1 mol/L but for water, which is pure. Against eight measured equilibria, ωB97M-V's net reactions are 28 kJ/mol (109%) too favourable for the four in which HF replaces a borate's OH, and 6 (47%) off on average for the rest. Against the NBS tables (Wagman et al., J. Phys. Chem. Ref. Data 11, Suppl. 2, 1982), ωB97M-V in SMD hydrates a lone HF 14 kJ/mol (43%) too weakly, and a water 4 kJ/mol (16%) too strongly, which by itself makes the side with HF too high.", "smiles": "F + N[Si](N)(N[SiH3])N[SiH3] >> N[SiH3] + N[Si](N)(F)N[SiH3]", "free_energy_at_25_C_kJ_per_mol": {"ωB97M-V": -82.1, "PBE0-D3(BJ)": -77.0, "r²SCAN-D4": -86.6, "LC-ωPBE-D3(BJ)": -76.7, "CCSD(T)": -80.0, "ωB97M-V in C-PCM": -83.5}, "energy_without_thermal_terms_by_ωB97M-V_kJ_per_mol": -72.4}, "starts_in_the_search": 10688, "series": ["Si(NH₂)–NHSiH₃, with NH₂ or NHSiH₃ on the centre, in which what changes is the number of NHSiH₃ groups on the centre", "Si(NHSiH₃)(NH₂)₂–NHSiH₃ with each etchant"], "structures_ang": {"the separate cluster": ["N -2.078 -1.458 -0.126", "Si -0.740 -0.382 -0.084", "N -0.831 1.268 -0.572", "N 0.408 -1.050 -1.188", "Si 1.712 -0.251 -1.990", "N -0.308 -0.267 1.584", "Si 0.581 0.983 2.375", "H -2.837 -1.350 0.543", "H -2.434 -1.792 -1.020", "H -0.946 1.498 -1.558", "H -1.343 1.936 0.000", "H 0.391 -2.064 -1.290", "H 2.580 0.507 -1.050", "H 2.537 -1.284 -2.667", "H 1.243 0.717 -3.017", "H -0.499 -1.092 2.153", "H 1.868 1.288 1.695", "H -0.177 2.261 2.452", "H 0.874 0.532 3.760"], "the reactants' complex": ["N 1.814 1.773 0.911", "Si 0.882 0.684 -0.029", "N -0.756 1.465 -0.145", "N 0.643 -0.816 0.727", "Si 1.347 -2.334 0.273", "N 1.479 0.480 -1.608", "Si 2.954 1.070 -2.297", "F -2.258 -0.139 -1.645", "F -1.997 1.617 2.216", "N -2.723 -1.963 0.170", "O -0.467 -1.053 -3.290", "O 0.246 2.493 3.301", "O -1.740 -0.890 2.578", "H 1.994 2.711 0.550", "H 2.663 1.407 1.344", "H -1.389 0.889 -0.771", "H -0.711 2.408 -0.546", "H -0.012 -0.858 1.516", "H 0.716 -2.927 -0.935", "H 2.797 -2.185 -0.006", "H 1.154 -3.273 1.405", "H 0.885 -0.065 -2.253", "H 3.001 2.555 -2.345", "H 4.141 0.621 -1.524", "H 3.045 0.542 -3.679", "H -1.250 1.551 0.790", "H -2.397 -1.608 1.100", "H -3.724 -2.175 0.218", "H -2.220 -2.827 -0.059", "H -2.543 -1.231 -0.585", "H -0.612 -0.632 -4.149", "H -1.196 -0.705 -2.704", "H -0.638 2.194 2.968", "H 0.842 2.276 2.551", "H -1.886 0.103 2.509", "H -2.087 -1.159 3.441"], "saddle 1": ["N 1.314 -2.578 -0.640", "Si 1.029 -1.053 0.158", "N -0.796 -1.283 0.363", "N 1.519 0.050 -1.050", "Si 2.005 1.707 -0.936", "N 1.755 -1.075 1.704", "Si 1.636 -0.022 3.074", "F -2.029 -0.447 -1.894", "F 0.266 0.986 1.026", "N -1.780 1.842 -0.556", "O -4.515 -1.185 -1.474", "O 0.105 3.394 2.146", "O -0.466 -2.400 -2.960", "H 2.244 -2.710 -1.040", "H 1.063 -3.429 -0.134", "H -1.035 -2.260 0.567", "H -1.322 -1.018 -0.509", "H 1.740 -0.395 -1.942", "H 0.909 2.696 -1.076", "H 2.768 2.007 0.296", "H 2.914 1.933 -2.095", "H 2.339 -1.898 1.860", "H 2.246 1.316 2.896", "H 0.260 0.134 3.603", "H 2.427 -0.706 4.138", "H -1.163 -0.709 1.128", "H -1.948 1.008 -1.183", "H -1.514 2.658 -1.115", "H -1.004 1.602 0.107", "H -2.633 2.061 -0.032", "H -3.582 -0.909 -1.672", "H -4.973 -1.142 -2.326", "H 0.220 2.493 1.760", "H 0.906 3.538 2.670", "H -1.062 -1.679 -2.655", "H 0.159 -2.527 -2.206"], "intermediate 1": ["N 0.040 -1.392 0.058", "Si -0.984 0.038 1.004", "N 0.512 0.538 1.784", "N -1.354 0.769 -0.530", "Si -2.303 2.182 -0.780", "N -2.021 -1.169 1.710", "Si -3.364 -0.874 2.751", "F -1.866 1.290 1.827", "F 2.134 -0.352 -1.628", "N 1.797 1.975 -0.303", "O 2.523 -2.841 -2.513", "O 3.628 -0.937 0.528", "O 0.057 -0.056 -3.265", "H 0.805 -1.021 -0.531", "H 0.465 -2.064 0.704", "H 2.678 2.425 -0.039", "H 0.394 1.100 2.626", "H -0.972 0.366 -1.386", "H -2.361 2.413 -2.251", "H -3.704 2.064 -0.295", "H -1.732 3.412 -0.167", "H -1.857 -2.149 1.490", "H -4.435 -0.052 2.129", "H -2.997 -0.217 4.033", "H -3.957 -2.198 3.084", "H -0.565 -1.936 -0.564", "H 1.231 -0.162 1.960", "H 1.189 2.662 -0.758", "H 1.315 1.565 0.555", "H 0.864 -0.125 -2.699", "H 2.808 -3.339 -1.732", "H 2.391 -1.919 -2.185", "H 3.123 -0.739 -0.295", "H 4.477 -1.283 0.219", "H 0.059 0.855 -3.593", "H 1.983 1.171 -0.948"], "saddle 2": ["N 0.082 -1.403 -0.319", "Si -1.053 -0.055 0.580", "N 0.432 0.553 1.404", "N -1.412 0.672 -0.947", "Si -2.356 2.091 -1.206", "N -1.980 -1.310 1.332", "Si -3.312 -1.093 2.411", "F -2.000 1.150 1.394", "F 2.068 -0.297 -1.974", "N 1.761 1.963 -0.334", "O 2.272 -1.811 1.789", "O 3.877 -0.999 -0.273", "O 0.066 -0.117 -3.628", "H 0.564 -2.013 0.351", "H -0.474 -2.011 -0.926", "H 2.649 2.339 0.007", "H 0.219 1.125 2.223", "H -0.990 0.292 -1.797", "H -2.362 2.344 -2.673", "H -3.770 1.958 -0.769", "H -1.804 3.307 -0.550", "H -1.755 -2.280 1.121", "H -3.792 -2.452 2.780", "H -4.455 -0.362 1.806", "H -2.948 -0.388 3.668", "H 0.823 -0.987 -0.920", "H 1.090 -0.183 1.699", "H 1.216 2.736 -0.721", "H 1.094 1.296 0.585", "H 0.869 -0.153 -3.042", "H 2.804 -1.953 2.585", "H 2.919 -1.557 1.083", "H 3.211 -0.752 -0.977", "H 4.418 -1.700 -0.664", "H 0.076 0.770 -4.016", "H 1.953 1.275 -1.083"], "intermediate 2": ["N 0.070 -1.223 -0.482", "Si -1.121 0.233 0.055", "N 0.323 1.383 -0.127", "N -2.071 0.003 -1.363", "Si -3.427 0.956 -1.868", "N -1.330 -0.462 1.616", "Si -2.235 0.202 2.934", "F -2.087 1.589 0.506", "F 1.373 -0.858 -2.850", "N 1.917 -1.444 2.821", "O 2.748 0.340 0.864", "O 3.520 -1.041 -1.432", "O 0.793 1.635 -2.940", "H 0.519 -1.091 -1.421", "H 0.837 -1.371 0.181", "H 0.511 1.583 -1.136", "H 0.138 2.285 0.321", "H -1.826 -0.754 -1.999", "H -3.904 0.371 -3.149", "H -4.555 0.926 -0.903", "H -3.081 2.379 -2.115", "H -0.897 -1.363 1.811", "H -2.111 -0.760 4.061", "H -3.679 0.369 2.631", "H -1.715 1.516 3.392", "H -0.440 -2.111 -0.525", "H 1.223 1.015 0.272", "H 2.654 -1.729 3.470", "H 1.507 -2.305 2.449", "H 1.189 -0.996 3.382", "H 2.481 -0.335 1.554", "H 3.062 -0.176 0.085", "H 2.724 -0.962 -2.036", "H 4.243 -0.599 -1.901", "H 1.057 0.667 -2.978", "H 1.590 2.129 -3.180"], "saddle 3": ["N 0.888 -1.427 0.740", "Si -0.634 -0.429 0.153", "N 0.269 1.112 0.918", "N -1.602 0.623 -0.851", "Si -2.422 0.196 -2.306", "N -1.665 -0.820 1.492", "Si -3.264 -0.220 1.715", "F 1.305 0.124 -1.422", "F -0.856 -1.704 -0.945", "N 2.012 -0.114 3.209", "O 1.252 -1.963 -3.009", "O 3.570 0.709 -0.205", "O 0.711 2.361 -2.666", "H 0.648 -2.413 0.879", "H 1.307 -1.069 1.622", "H 0.852 0.867 1.732", "H -0.404 1.816 1.238", "H -1.592 1.622 -0.658", "H -3.180 1.398 -2.749", "H -3.393 -0.911 -2.113", "H -1.524 -0.199 -3.423", "H 2.664 0.674 3.184", "H -4.215 -0.638 0.651", "H -3.764 -0.756 3.009", "H -3.318 1.266 1.783", "H 1.615 -1.390 0.019", "H 4.241 0.905 -0.875", "H 1.380 0.058 3.995", "H 0.450 -2.395 -2.680", "H 2.570 -0.932 3.467", "H 1.566 2.694 -2.974", "H -1.327 -1.457 2.212", "H 2.751 0.494 -0.719", "H 1.305 -1.150 -2.444", "H 0.923 1.506 -2.208", "H 0.880 1.560 0.230"], "intermediate 3": ["N -0.747 -1.019 2.579", "Si -0.063 0.435 1.441", "N 0.626 2.051 0.536", "N 0.987 -0.662 0.500", "Si 2.600 -1.100 0.843", "N -1.467 0.307 0.289", "Si -2.950 1.163 0.493", "F 1.225 0.633 2.583", "F -0.994 1.500 2.451", "N 2.523 0.949 -2.446", "O -0.500 -2.233 -2.388", "O -1.989 -2.407 0.014", "O -0.178 0.541 -2.546", "H -1.554 -0.737 3.143", "H -0.029 -1.345 3.230", "H 0.551 1.963 -0.481", "H 1.613 2.214 0.750", "H 0.590 -1.086 -0.334", "H 2.788 -1.830 2.131", "H 3.076 -2.010 -0.238", "H 3.552 0.048 0.885", "H 0.817 0.716 -2.533", "H -3.664 0.714 1.716", "H -2.843 2.649 0.553", "H -3.826 0.856 -0.674", "H -1.037 -1.826 2.019", "H -1.893 -1.416 0.132", "H 2.800 1.464 -1.608", "H -0.405 -1.256 -2.464", "H 3.007 0.049 -2.410", "H 0.117 2.898 0.805", "H -1.155 0.319 -0.688", "H -1.048 -2.362 -1.584", "H -2.940 -2.561 -0.083", "H 2.911 1.457 -3.244", "H -0.499 0.926 -3.375"], "saddle 4": ["N -0.763 -1.110 2.483", "Si -0.048 0.378 1.454", "N 0.587 2.009 0.558", "N 1.033 -0.671 0.504", "Si 2.650 -1.088 0.866", "N -1.452 0.212 0.197", "Si -2.936 1.152 0.383", "F 1.176 0.599 2.630", "F -1.064 1.406 2.397", "N 2.512 0.919 -2.460", "O -0.653 -2.242 -2.235", "O -1.958 -2.269 0.138", "O -0.189 0.560 -2.462", "H -1.430 -0.827 3.206", "H -0.014 -1.626 2.949", "H 0.531 1.936 -0.462", "H 1.571 2.180 0.783", "H 0.663 -1.089 -0.346", "H 2.820 -1.840 2.143", "H 3.158 -1.964 -0.227", "H 3.572 0.081 0.954", "H 0.810 0.716 -2.493", "H -3.664 0.706 1.590", "H -2.676 2.609 0.427", "H -3.779 0.871 -0.808", "H -1.248 -1.772 1.847", "H -1.753 -0.953 0.149", "H 2.815 1.437 -1.631", "H -0.509 -1.281 -2.368", "H 2.985 0.013 -2.428", "H 0.071 2.850 0.832", "H -1.071 0.368 -0.752", "H -1.165 -2.299 -1.380", "H -2.911 -2.417 0.054", "H 2.889 1.417 -3.270", "H -0.558 1.032 -3.222"], "intermediate 4": ["N -0.769 -1.139 2.417", "Si -0.026 0.372 1.472", "N 0.599 2.028 0.618", "N 1.065 -0.639 0.500", "Si 2.690 -1.042 0.852", "N -1.426 0.237 0.158", "Si -2.924 1.186 0.349", "F 1.169 0.573 2.670", "F -1.077 1.375 2.398", "N 2.435 0.969 -2.488", "O -0.663 -2.327 -2.135", "O -1.917 -2.395 0.214", "O -0.246 0.488 -2.476", "H -1.440 -0.881 3.145", "H -0.029 -1.681 2.870", "H 0.563 1.983 -0.404", "H 1.579 2.199 0.861", "H 0.700 -1.056 -0.353", "H 2.870 -1.822 2.110", "H 3.210 -1.880 -0.264", "H 3.587 0.142 0.970", "H 0.744 0.694 -2.510", "H -3.652 0.718 1.545", "H -2.615 2.628 0.412", "H -3.749 0.923 -0.857", "H -1.255 -1.778 1.739", "H -1.704 -0.810 0.118", "H 2.723 1.501 -1.664", "H -0.544 -1.371 -2.303", "H 2.942 0.081 -2.455", "H 0.076 2.861 0.904", "H -1.030 0.411 -0.787", "H -1.167 -2.377 -1.265", "H -2.858 -2.610 0.159", "H 2.787 1.476 -3.303", "H -0.646 0.963 -3.218"], "saddle 5": ["N -0.817 -1.173 2.307", "Si -0.051 0.321 1.515", "N 0.604 2.025 0.703", "N 1.075 -0.614 0.490", "Si 2.701 -1.000 0.836", "N -1.429 0.301 0.107", "Si -2.889 1.316 0.304", "F 1.148 0.533 2.716", "F -1.118 1.345 2.413", "N 2.409 0.993 -2.516", "O -0.725 -2.379 -2.091", "O -1.793 -2.542 0.441", "O -0.245 0.398 -2.515", "H -1.504 -0.945 3.029", "H -0.100 -1.741 2.763", "H 0.612 2.005 -0.320", "H 1.573 2.185 0.991", "H 0.697 -1.070 -0.337", "H 2.906 -1.824 2.064", "H 3.248 -1.786 -0.306", "H 3.571 0.199 1.003", "H 0.738 0.642 -2.549", "H -3.667 0.839 1.462", "H -2.493 2.733 0.426", "H -3.696 1.145 -0.929", "H -1.368 -1.947 1.390", "H -1.728 -0.693 0.040", "H 2.660 1.545 -1.692", "H -0.582 -1.423 -2.255", "H 2.956 0.131 -2.469", "H 0.073 2.853 0.990", "H -1.000 0.479 -0.824", "H -1.138 -2.433 -1.193", "H -2.720 -2.763 0.611", "H 2.749 1.510 -3.331", "H -0.657 0.836 -3.274"], "intermediate 5": ["N -0.824 -1.126 2.354", "Si -0.057 0.312 1.546", "N 0.613 2.009 0.675", "N 1.061 -0.635 0.515", "Si 2.702 -0.979 0.827", "N -1.442 0.310 0.115", "Si -2.888 1.343 0.326", "F 1.172 0.585 2.714", "F -1.111 1.393 2.405", "N 2.423 1.003 -2.507", "O -0.680 -2.360 -2.114", "O -1.832 -2.703 0.444", "O -0.232 0.413 -2.496", "H -1.469 -0.883 3.107", "H -0.114 -1.731 2.769", "H 0.598 1.976 -0.347", "H 1.590 2.155 0.940", "H 0.658 -1.159 -0.258", "H 2.969 -1.761 2.071", "H 3.237 -1.786 -0.307", "H 3.548 0.245 0.932", "H 0.751 0.655 -2.531", "H -3.657 0.885 1.498", "H -2.472 2.755 0.423", "H -3.717 1.170 -0.893", "H -1.497 -2.149 1.245", "H -1.751 -0.670 0.041", "H 2.683 1.548 -1.682", "H -0.550 -1.396 -2.250", "H 2.970 0.139 -2.471", "H 0.103 2.848 0.964", "H -1.008 0.489 -0.813", "H -1.106 -2.446 -1.234", "H -2.784 -2.817 0.576", "H 2.754 1.525 -3.321", "H -0.642 0.842 -3.262"], "saddle 6": ["N -0.132 0.359 -1.950", "Si -0.313 0.972 -0.107", "N -0.581 0.915 1.656", "N 0.016 2.664 -0.477", "Si -1.112 3.868 -0.927", "N -0.782 -1.437 0.040", "Si -2.460 -1.882 -0.218", "F 1.308 0.494 0.071", "F -1.982 1.104 -0.422", "N 2.396 -1.723 1.805", "O -0.033 3.329 2.843", "O 2.637 -3.505 -0.235", "O 1.231 -2.255 -2.201", "H 0.375 1.075 -2.477", "H -1.037 0.246 -2.414", "H -1.537 0.685 1.928", "H 0.038 0.282 2.162", "H 0.972 2.979 -0.327", "H -1.817 3.564 -2.205", "H -2.183 4.111 0.081", "H -0.380 5.151 -1.113", "H 3.260 -1.507 2.306", "H -2.679 -3.349 -0.093", "H -2.843 -1.475 -1.588", "H -3.294 -1.202 0.797", "H 0.387 -0.526 -2.065", "H -0.136 -1.914 -0.599", "H 2.552 -2.884 0.563", "H 0.302 3.904 2.139", "H 2.072 -0.857 1.364", "H 1.744 -2.754 -1.513", "H 0.793 -2.934 -2.736", "H -0.238 2.459 2.372", "H 2.216 -4.333 0.041", "H 1.702 -1.976 2.512", "H -0.461 -1.647 0.988"], "the products' complex": ["N -0.831 -1.311 -1.694", "Si 0.283 -1.480 -0.362", "N -0.966 -0.490 0.777", "N 1.576 -0.423 0.051", "Si 3.204 -0.516 -0.505", "N 1.151 2.201 1.647", "Si 1.190 1.892 3.345", "F 1.318 -2.466 -1.311", "F -0.010 -2.769 0.636", "N 0.604 2.057 -2.199", "O -3.604 -1.916 0.870", "O -1.312 2.241 -0.261", "O -2.778 -3.298 -1.361", "H -0.443 -1.465 -2.623", "H -1.444 -0.497 -1.718", "H -0.629 -0.437 1.742", "H -1.889 -0.954 0.824", "H 1.383 0.410 0.622", "H 3.340 -0.424 -1.984", "H 3.911 -1.752 -0.076", "H 3.929 0.644 0.081", "H 1.498 2.388 -1.830", "H 2.553 1.419 3.696", "H 0.872 3.053 4.226", "H 0.195 0.828 3.635", "H -2.071 -2.618 -1.553", "H 1.887 2.785 1.249", "H 0.728 1.066 -2.418", "H -3.627 -2.524 1.624", "H 0.452 2.543 -3.085", "H -3.390 -2.485 0.090", "H 0.257 2.434 1.209", "H -2.168 2.420 -0.677", "H -0.645 2.206 -1.019", "H -3.393 -3.244 -2.108", "H -1.127 0.483 0.458"], "saddle 7": ["N -0.426 -1.365 1.046", "Si 1.209 -0.519 0.345", "N 1.947 -0.683 1.905", "N 1.246 -1.630 -0.980", "Si 2.356 -1.614 -2.304", "N 0.251 1.006 0.090", "Si 1.103 2.565 0.039", "F 2.608 0.287 -0.284", "F -1.684 0.918 2.132", "N -1.000 0.708 -2.190", "O 0.506 1.265 3.591", "O -2.621 -1.506 -0.956", "O -3.646 0.534 0.524", "H -1.133 -1.541 0.312", "H -0.243 -2.265 1.499", "H 2.950 -0.525 1.969", "H 1.674 -1.441 2.526", "H 0.536 -2.358 -1.026", "H 3.770 -1.823 -1.899", "H 2.297 -0.361 -3.101", "H 1.971 -2.738 -3.200", "H -0.530 1.070 0.776", "H 2.139 2.680 1.085", "H 1.682 2.760 -1.307", "H 0.068 3.603 0.271", "H -2.896 0.727 1.163", "H -1.610 1.498 -2.416", "H -1.584 -0.131 -2.107", "H -0.337 0.880 -1.000", "H -0.355 0.578 -2.974", "H 1.092 0.671 3.070", "H -0.359 1.189 3.116", "H -3.251 -2.239 -1.003", "H -3.082 -0.790 -0.444", "H -3.752 1.342 0.001", "H -0.895 -0.751 1.733"], "intermediate 6": ["N -0.414 -1.390 1.064", "Si 1.220 -0.554 0.365", "N 1.946 -0.689 1.926", "N 1.244 -1.644 -0.970", "Si 2.318 -1.593 -2.326", "N 0.240 0.996 0.122", "Si 1.114 2.567 0.053", "F 2.600 0.273 -0.262", "F -1.643 0.956 2.103", "N -1.057 0.741 -2.328", "O 0.512 1.277 3.625", "O -2.613 -1.576 -0.898", "O -3.597 0.574 0.465", "H -1.131 -1.554 0.334", "H -0.230 -2.298 1.502", "H 2.946 -0.515 2.002", "H 1.668 -1.429 2.567", "H 0.531 -2.370 -1.019", "H 3.742 -1.800 -1.958", "H 2.230 -0.323 -3.091", "H 1.914 -2.701 -3.232", "H -0.522 1.062 0.841", "H 2.118 2.647 1.127", "H 1.707 2.718 -1.289", "H 0.075 3.603 0.258", "H -2.856 0.768 1.111", "H -1.696 1.498 -2.578", "H -1.613 -0.116 -2.267", "H -0.284 0.899 -0.825", "H -0.406 0.629 -3.108", "H 1.099 0.682 3.109", "H -0.346 1.211 3.139", "H -3.230 -2.315 -0.791", "H -3.046 -0.808 -0.443", "H -3.667 1.365 -0.089", "H -0.874 -0.788 1.765"], "saddle 8": ["N -1.609 -1.047 0.367", "Si -1.412 0.361 -0.755", "N -1.774 0.169 -2.425", "N -0.771 1.778 0.003", "Si -1.683 3.011 0.788", "N 0.461 -0.285 -1.118", "Si 1.416 0.510 -2.411", "F -3.017 0.890 -0.412", "F 2.097 -0.285 1.172", "N -0.320 -0.531 2.568", "O 0.224 -3.216 -0.898", "O 2.233 -2.852 0.911", "O 2.293 2.247 0.639", "H -2.592 -1.225 0.586", "H -1.212 -1.926 0.018", "H -1.246 -0.417 -3.065", "H -2.729 0.298 -2.748", "H 0.239 1.900 0.091", "H -0.702 3.991 1.330", "H -2.497 2.523 1.933", "H -2.599 3.752 -0.119", "H 1.010 -0.248 -0.231", "H 2.852 0.291 -2.128", "H 1.049 -0.133 -3.691", "H 1.111 1.952 -2.436", "H 0.407 -1.301 -1.316", "H -0.650 0.319 3.030", "H -1.016 -0.808 1.482", "H -0.326 -1.289 3.253", "H 0.651 -0.381 2.239", "H 0.973 -3.176 -0.249", "H 0.521 -3.812 -1.601", "H 2.210 -1.862 1.051", "H 2.045 -3.238 1.779", "H 2.101 2.747 1.445", "H 2.262 1.290 0.914"], "intermediate 7": ["N -1.696 -1.075 0.356", "Si -1.471 0.307 -0.717", "N -1.785 0.215 -2.419", "N -0.806 1.734 0.029", "Si -1.705 3.022 0.727", "N 0.420 -0.342 -1.087", "Si 1.375 0.473 -2.361", "F -3.071 0.889 -0.398", "F 2.020 -0.373 1.311", "N -0.256 -0.329 2.674", "O 0.471 -3.290 -1.258", "O 2.164 -2.935 0.868", "O 2.305 2.149 0.670", "H -2.671 -1.288 0.565", "H -1.225 -1.946 0.115", "H -1.306 -0.445 -3.025", "H -2.742 0.350 -2.736", "H 0.204 1.840 0.122", "H -0.717 4.007 1.250", "H -2.562 2.615 1.874", "H -2.581 3.746 -0.234", "H 0.951 -0.320 -0.195", "H 2.813 0.262 -2.074", "H 1.029 -0.162 -3.651", "H 1.072 1.916 -2.383", "H 0.374 -1.353 -1.313", "H -0.514 0.596 3.029", "H -0.913 -0.617 1.884", "H -0.297 -1.005 3.442", "H 0.713 -0.304 2.256", "H 1.103 -3.234 -0.496", "H 0.992 -3.652 -1.990", "H 2.131 -1.959 1.069", "H 1.857 -3.372 1.676", "H 2.078 2.676 1.449", "H 2.245 1.205 0.972"], "saddle 9": ["N 3.306 0.010 -0.437", "Si 1.786 -0.455 0.191", "N 1.417 -0.356 1.885", "N 0.387 -0.348 -0.808", "Si 0.152 -1.052 -2.360", "N 1.486 2.067 0.326", "Si 1.080 2.748 -1.237", "F 2.086 -2.099 0.152", "F -2.183 0.660 0.297", "N -1.356 -1.183 2.055", "O -1.982 -3.331 0.223", "O -3.362 -1.275 -0.964", "O -1.098 2.437 1.863", "H 3.914 -0.699 -0.838", "H 3.534 0.938 -0.773", "H 1.474 0.549 2.345", "H 1.921 -1.041 2.450", "H -0.448 0.098 -0.408", "H -0.804 -0.230 -3.145", "H 1.453 -1.112 -3.075", "H -0.389 -2.441 -2.328", "H 2.341 2.443 0.745", "H -0.362 2.543 -1.487", "H 1.360 4.210 -1.288", "H 1.887 2.105 -2.299", "H -1.553 1.811 1.237", "H -1.765 -1.229 2.992", "H -1.490 -2.084 1.557", "H -1.812 -0.433 1.478", "H -0.331 -0.945 2.108", "H -1.219 -3.573 -0.323", "H -2.468 -2.651 -0.308", "H -2.928 -0.481 -0.543", "H -3.307 -1.130 -1.920", "H -1.446 3.313 1.641", "H 0.720 2.216 0.999"]}, "run_times": ["search by a learned potential (OrbMol-v2) plus a model of solvation (36 atoms): 935 s on 32 vCPUs (Intel Xeon).", "convergence of saddles, with the descents to their ends, by B3LYP-D4 in C-PCM water, in PySCF, 9 runs (36 atoms): 621 to 2,334 s each on 16 vCPUs (AMD EPYC, Intel Xeon).", "relaxation of the lowest candidates by B3LYP-D4 in C-PCM water, in PySCF, 11 runs (36 atoms): 64 to 1,218 s each on 16 vCPUs (AMD EPYC, Intel Xeon).", "vibrations by B3LYP-D4 in C-PCM water, in PySCF, 18 runs (36 atoms): 982 to 2,478 s each on 32 vCPUs (AMD EPYC, Intel Xeon).", "def2-TZVPD single points in PySCF, in four functionals in SMD water, and in ωB97M-V also in C-PCM and a vacuum, 18 runs (36 atoms): 918 to 1,531 s each on 8 vCPUs (AMD EPYC, Intel Xeon).", "search by a learned potential (OrbMol-v2) plus a model of solvation, 3 runs (14 to 19 atoms): 185 to 483 s each on 16 vCPUs (AMD EPYC).", "relaxation of the lowest candidates by B3LYP-D4 in C-PCM water, in PySCF (19 atoms): 219 s on 8 vCPUs (AMD EPYC).", "vibrations by B3LYP-D4 in C-PCM water, in PySCF, 3 runs (14 to 19 atoms): 147 to 234 s each on 16 vCPUs (AMD EPYC).", "relaxation of the lowest candidates by B3LYP-D4 in C-PCM water, in PySCF, 4 runs (2 to 17 atoms): 12 to 169 s each on 4 vCPUs (AMD EPYC).", "search by a learned potential (OrbMol-v2) plus a model of solvation, 2 runs (2 to 7 atoms): 11 to 22 s each on 4 vCPUs (AMD EPYC).", "vibrations by B3LYP-D4 in C-PCM water, in PySCF, 2 runs (2 to 7 atoms): 7 to 32 s each on 4 vCPUs (AMD EPYC).", "def2-TZVPD single points in PySCF, in four functionals in SMD water, and in ωB97M-V also in C-PCM and a vacuum, 5 runs (2 to 19 atoms): 11 to 300 s each on 4 vCPUs (AMD EPYC)."]}